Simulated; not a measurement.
{"formula": "ScTa4C4", "space_group": "I4/m", "property": "electric field gradients and quadrupole couplings", "method": {"name": "r²SCAN", "program": "dft", "known_error": "In our tests on 74 crystals, 83 quadrupole couplings of various elements lay typically 10% from the measured ones, and within 25% four times in five, though small ones can be far off."}, "notes": ["The gradients are for atoms at rest. Vzz is the tensor's principal value of largest size. A coupling is the size of eQVzz/h, for the isotope's tabulated quadrupole moment Q (Stone, IAEA, INDC(NDS)-0833, 2021).", "Spin–orbit coupling is left out, which can move the gradients at and beside Ta. In our tests it moved some heavy elements' by next to nothing, and Bi's in Bi₂Se₃ by over half."], "caution": "Some of these results are doubtful; see the notes after them.", "values": {"sites": {"Sc": {"Vzz_1e21_V_per_m2": 6.71, "asymmetry": 0.0, "Vzz_axis": "along c", "isotope": "45Sc", "quadrupole_coupling_size_MHz": 35.7, "highest_NQR_line_MHz": 7.64}, "Ta": {"Vzz_1e21_V_per_m2": 15.5, "asymmetry": 0.13, "isotope": "181Ta", "quadrupole_coupling_size_MHz": 1185, "highest_NQR_line_MHz": 253}, "C": {"Vzz_1e21_V_per_m2": -0.79, "asymmetry": 0.25}}}, "structure": {"cell": {"a": 7.144, "c": 4.418}, "sites": [["Sc", "2a", 0, 0, 0], ["Ta", "8h", 0.1822, 0.3841, 0], ["C", "8h", 0.0998, 0.6968, 0]], "relaxed_in": "r²SCAN", "starting_structure": "a calculated one from the Alexandria database"}, "ground_state": {"method": "r²SCAN", "program": "dft", "energy_above_hull_meV_per_atom": 0, "magnetic_order": "none"}, "notes_on_the_results": {"notes": ["At Ta and C, a coarser mesh of k-points may change the gradient by up to a quarter, or by 0.04 × 10²¹ V/m² where it is small."]}, "run_times": {"this_property": ["r²SCAN single point with electric field gradients, 2 runs (9 atoms): 8 s (2,048 k-points) and 16 s (4,000 k-points) on 16 vCPUs (AMD EPYC)."]}}